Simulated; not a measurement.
{"formula": "SrGaAlTe4", "space_group": "P4/nbm", "property": "surface energy and band edges", "of": {"face": "(1 1 0)", "termination": "half a plane of Sr, with Te at 0.89 Å beneath it as cut"}, "method": {"name": "r²SCAN+rVV10 on a slab, with HSE06 for the band edges that are marked so", "program": "dft", "known_error": "In our tests on ten faces, ionisation energies were on average 0.4 eV off in HSE06 and 0.8 in r²SCAN, and up to 1.1 and 1.7 too low (MgO), and seven faces' affinities 0.3 and 0.4 eV off on average, and up to 0.9 and 1.2; the surface energy is untested."}, "notes": ["The cut leaves half of one plane on each side, and a face that ends in a whole plane can have very different values.", "The cut breaks 10.2 Sr–Te (3.49 Å) bonds per nm², for the two new faces together.", "The slab is bare and stoichiometric. A learned potential (PET-OMat) chose its cut and starting positions, from which r²SCAN+rVV10 relaxed it, with its middle held. A reconstruction may have been missed.", "The remaining notes are on the crystal's structure and ground state.", "Without spin–orbit coupling, a narrow gap in r²SCAN+rVV10 of a compound of Sb, Te, Hg or Tl can be too wide as well as too narrow.", "With spin–orbit coupling a gap in r²SCAN+rVV10 is usually too narrow, so it needn't be nearer the real one than the gap without."], "structure": {"origin_choice": 2, "cell": {"a": 8.263, "c": 6.711}, "sites": [["Sr", "2a", 0.25, 0.25, 0], ["Ga", "2c", 0.75, 0.25, 0], ["Al", "2d", 0.75, 0.25, 0.5], ["Te", "8m", 0.076, 0.924, 0.2503]], "relaxed_in": "r²SCAN+rVV10", "starting_structure": "a calculated one, made by putting other elements into a structure from the Materials Project or the Crystallography Open Database and relaxing it with the learned potential PET-OMat", "slab": {"atoms": 84, "thickness_A": 17.5, "surface_cell": {"a": 11.69, "b": 13.42, "gamma": 90.0}}}, "values": {"surface_energy_J_per_m2": 0.45, "ionisation_energy_eV": 4.18, "electron_affinity_eV": 2.98, "ionisation_energy_hse06_eV": 4.35, "electron_affinity_hse06_eV": 2.8, "gap_at_face_eV": 1.19, "tensile_surface_stress_averaged_over_directions_N_per_m": -0.2, "outer_atoms_move_out_from_slab_middle_A": {"Sr": -0.68}}, "ground_state": {"method": "r²SCAN+rVV10", "program": "dft", "energy_above_hull_meV_per_atom": 1, "magnetic_order": "none"}, "notes_on_the_results": {"notes": ["The values leave out spin–orbit coupling, which takes the crystal's gap from 1.19 to 1.00 eV, and can move both band edges."]}, "run_times": {"this_property": ["The learned potential PET-OMat, first guess at the structure, which DFT may not use (14 atoms): 12 s on 4 vCPUs (AMD EPYC).", "The learned potential PET-OMat, screening and relaxations of candidate slabs, 3 runs (at most 128 atoms): from 62 s (1 face) to 4.8 min (12 faces) on 16 vCPUs, summing to 7.0 min.", "r²SCAN+rVV10 relaxation in a fixed cell (28 atoms, 6 k-points, cell with vacuum, 4 steps): 36 s on 4 vCPUs (AMD EPYC 9R45).", "r²SCAN+rVV10 relaxation in a fixed cell, 6 runs (cell with vacuum): from 35 s (42 atoms, 6 k-points, 4 steps) to 5.4 min (70 atoms, 8 k-points, 7 steps) on 16 vCPUs (Intel Xeon), summing to 12 min.", "r²SCAN+rVV10 relaxation in a fixed cell (56 atoms, 4 k-points, cell with vacuum, 6 steps): 6 s on one H100 GPU.", "r²SCAN+rVV10 single point, 6 runs: from 8 s (14 atoms, 3×3×3 k-mesh) to 2.1 min (28 atoms, 9 k-points, cell with vacuum) on 4 vCPUs, summing to 4.4 min.", "r²SCAN+rVV10 single point, 10 runs (cell with vacuum): from 23 s (56 atoms, 2 k-points) to 2.0 min (70 atoms, 6 k-points) on 16 vCPUs (Intel Xeon), summing to 9.7 min.", "r²SCAN+rVV10 single point with band energies, 4 runs (cell with vacuum): from 96 s (42 atoms, 9 k-points, bands at 20 k-points) to 4.8 min (70 atoms, 10 k-points, bands at 11 k-points) on 16 vCPUs (Intel Xeon), summing to 13 min.", "r²SCAN+rVV10 single point with band energies, 2 runs (14 atoms, bands at 1 k-point): 12 s (3×3×3 k-mesh) and 15 s (36 k-points) on 4 vCPUs (Intel Xeon).", "HSE06 single point with band energies (14 atoms, 36 k-points, bands at 1 k-point): 30 s on 16 vCPUs (Intel Xeon).", "HSE06 single point, 4 runs (cell with vacuum): from 63 s (28 atoms, 4 k-points) to 4.0 min (42 atoms, 3 k-points) on 16 vCPUs (Intel Xeon), summing to 9.9 min.", "Together these used 14 vCPU-hours and 6 s of an H100.", "These runs were for 4 cuts of its faces together."]}}